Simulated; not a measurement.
{"formula": "RhGaSn3", "space_group": "C2/m", "property": "optical response and colour of a metal", "method": {"name": "r²SCAN", "program": "dft", "known_error": "In our tests on 21 metals, its reflectance near 633 nm missed the measured one by 4 percentage points in the median, but by 19 to 28 in copper, TiN and AuAl₂, and in an earlier test by 38 in VN."}, "notes": ["The spectrum is that of independent particles, without local fields or spin–orbit coupling. The free electrons' damping isn't calculated, but taken as 0.1 eV. The transitions between bands are smeared by 0.1 eV, and their lifetimes, which would smooth peaks and dips, are left out.", "A reflectance is a flat surface's at normal incidence, and the colour is that of its mirror reflection in daylight. They and ε are means over polarisations. The film is free-standing and has that mean ε, and the sunlight is AM1.5G. The sphere is far smaller than the wavelength, and a value for a range is a mean over photon energy.", "The lowest plasmon is taken as the first energy at which ε₁ rises through zero with an ε₂ under 2, or under 5 if that zero is sharp. The strongest peak of energy loss can lie far higher. Over 8 eV ε₁ often grazes zero, so the plasmon can be many eV wide, and another zero could have counted. Its energy hasn't been tested against measurement.", "The remaining notes are on the crystal's structure and ground state.", "r²SCAN puts grey tin, the reference for Sn, about 0.1 eV per atom too far below white tin, the metal (against the real difference in Mehl et al., arXiv:2010.07168). So a metal's formation energy can be about 0.1 eV too high for each Sn atom, as our fit to measured intermetallics also finds, with a wide scatter. That changes its energy above the hull only where elemental Sn is a competing phase."], "structure": {"cell": {"a": 10.201, "b": 8.471, "c": 6.477, "beta": 127.51}, "sites": [["Rh", "4i", 0.244, 0, 0.12], ["Ga", "4i", 0.0562, 0, 0.2526], ["Sn", "4i", 0.4295, 0, 0.6658], ["Sn", "8j", 0.2041, 0.1923, 0.7364]], "relaxed_in": "r²SCAN", "starting_structure": "a calculated one from the Alexandria database"}, "values": {"unscreened_plasma_energy_of_free_electrons_eV": 4.6, "least_unscreened_plasma_energy_over_polarisations_eV": 4.14, "polarisation_of_plasmon_and_onset": "in the direction in which the crystal conducts best", "lowest_plasmon_eV": 14.18, "interband_onset_eV": null, "reflectance_percent": {"450 nm": 64, "550 nm": 66, "633 nm": 63, "650 nm": 63}, "permittivity_at_633_nm": {"ε1": -1.2, "ε2": 34}, "interband_ε2": {"0.5 eV": 64, "0.75 eV": 47, "1 eV": 48, "1.25 eV": 41, "1.5 eV": 38, "2 eV": 34, "3 eV": 19, "5 eV": 7.2}, "plasmonic_quality_−ε1/ε2_at_633_nm": 0.04, "colour_CIELAB": {"L*": 85, "a*": -2, "b*": 1, "C*": 2}, "sunlight_absorbed_by_an_opaque_piece_percent": 35, "daylight_through_a_10_nm_film_percent": 13, "width_of_hyperbolic_range_eV": 0.0, "absorption_of_a_small_sphere_in_water_um2_per_um3": {"400 to 700 nm": 9.7, "700 to 1350 nm": 3.4}, "mean_interband_ε2_from_800_to_2500_nm": 46}, "ground_state": {"method": "r²SCAN", "program": "dft", "energy_above_hull_meV_per_atom": 122, "magnetic_order": "none"}, "notes_on_the_results": {"notes": ["The free electrons' plasma energy is 4.60 eV (5.3 at 7° from a, 4.3 nearly perpendicular to the ab plane and 4.1 along b). The plasmon is given for light polarised in the direction in which the crystal conducts best. With the transitions between bands, the lowest plasmon lies at 14.18 eV, where that polarisation's ε₁ rises through zero and ε₂, with the free electrons' part, is 0.56.", "For light polarised in the direction in which the crystal conducts best, the ε₂ of the transitions between bands is already over 1 at 0.3 eV, the lowest energy that is looked at, so no onset is given. A clear window, in which it stays under 1 just above the plasmon, is looked for only where the plasmon lies under 5 eV.", "At 633 nm, by axis, ε is −17 + 33i at 5° from a, 3.0 + 36i along b and 10 + 32i nearly perpendicular to the ab plane. Depending on the polarisation, the reflectance runs from 57 to 72%, a contrast of 14 points by the unrounded values.", "The absorption of a small sphere of it in water has no strong, clear peak between 0.5 and 5 eV, but rises to 67 μm² per μm³ by 5 eV. The sphere's plasmon needs ε₁ near −3.5 and a small ε₂.", "From 0.74 eV to 2.38 eV, ε₁ is negative for one polarisation and positive for another. But to count as hyperbolic it has to be larger in size than ε₂ in both, and no such range is 0.05 eV wide. Within that stretch it comes nearest at 1.76 eV, where ε is −17 + 37i at 10° from a and 12 + 28i at 27° from c."]}, "run_times": {"this_property": ["r²SCAN single point with independent-particle optics (10 atoms, 294 k-points, 146 bands, k·p interpolation between the k-points): 62 s on 16 vCPUs (Intel Xeon)."]}}